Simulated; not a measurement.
{"formula": "NaAc3S4", "space_group": "Pm-3m", "property": "relaxed structure and formation energy", "method": {"name": "r²SCAN+rVV10", "program": "dft", "known_error": "On compounds with a large volume per atom in our tests, it missed measured formation enthalpies by 0.06 eV per atom and volumes by 1.7% on average."}, "notes": ["A learned potential took the relaxation's first steps, and DFT finished it. No distortion of lower symmetry was looked for, except any that an order of spins or orbitals brings, so the crystal may be unstable against one.", "The values with spin–orbit coupling rest on a further run, with no atom moved. All the others leave it out.", "The hull is built from a list of measured and predicted phases of these elements, in the same method. Most of those were relaxed by a learned potential and then loosely by DFT, which in a few left the potential's cell as it was.", "The states at the Fermi level are averaged over about 0.1 eV.", "A label such as S1 counts that element's sites, in the structure's order.", "The formation energy is relative to bcc Na, fcc Ac and orthorhombic S₈.", "Our list of phases has no other structure of this formula, so none was compared.", "Actinium has no stable isotope, so this crystal is radioactive."], "values": {"formation_energy_eV_per_atom": -2.233, "energy_above_hull_meV_per_atom": 0, "cohesive_energy_eV_per_atom": 5.35, "band_gap_eV": 0.0, "states_at_fermi_level_per_eV_per_atom": 0.25, "unenhanced_sommerfeld_coefficient_mJ_per_K2_per_mol_of_atoms": 0.58, "density_g_per_cm3": 6.3, "volume_Å3_per_atom": 27.43, "magnetic_order": "none", "formation_energy_with_spin_orbit_eV_per_atom": -2.225, "band_gap_with_spin_orbit_eV": 0.0, "states_at_fermi_level_with_spin_orbit_per_eV_per_atom": 0.25, "dimensions_of_bonding": 3, "is_polar": false, "nearest_neighbours_Å": {"Ac–S": 3.02, "Na–S": 3.02}, "neighbours": {"Na": "6 S at 3.02 Å [NaS₆ octahedron]", "Ac": "6 S at 3.02 Å [AcS₆ octahedron]", "S1": "6 Ac at 3.02 Å", "S2": "2 Na at 3.02 Å and 4 Ac at 3.02 Å"}, "lowest_mixture_of_other_formulas": [{"formula": "NaAcS2", "space_group": "I4_1/amd", "share_of_atoms": 0.5, "formation_energy_eV_per_atom": -2.11, "structure_is_by_analogy": true}, {"formula": "AcS", "space_group": "Fm-3m", "share_of_atoms": 0.5, "formation_energy_eV_per_atom": -2.333, "structure_is_by_analogy": true}], "energy_above_that_mixture_meV_per_atom": -11}, "structure": {"cell": {"a": 6.032}, "sites": [["Na", "1a", 0, 0, 0], ["Ac", "3c", 0, 0.5, 0.5], ["S", "1b", 0.5, 0.5, 0.5], ["S", "3d", 0.5, 0, 0]], "relaxed_in": "r²SCAN+rVV10", "before_relaxation": {"source": "a calculated one from the Alexandria database", "space_group": "Pm-3m", "cell": {"a": 6.05}, "sites": [["Na", "1a", 0, 0, 0], ["Ac", "3c", 0, 0.5, 0.5], ["S", "1b", 0.5, 0.5, 0.5], ["S", "3d", 0.5, 0, 0]]}}, "notes_on_the_results": {"notes": ["Through its 6 S, Na shares edges with 12 Ac, and corners with 6 Na (Na–S–Na 180°). Through its 6 S, Ac shares edges with 4 Na and 8 Ac, and corners with 6 Ac (Ac–S–Ac 180°).", "The relaxed crystal is itself among the listed phases, one from Alexandria.", "No lower state came from starting with parallel spins."]}, "run_times": {"relaxation_and_ground_state": ["The learned potential PET-MAD, first guess at the structure, which DFT may not use (8 atoms): 8 s on 4 vCPUs (AMD EPYC).", "r²SCAN+rVV10 single point, 5 runs (8 atoms): from 16 s (128 k-points, light settings) to 56 s (128 k-points, spin-polarised, light settings) on 4 vCPUs (Intel Xeon), summing to 2.7 min.", "r²SCAN+rVV10 relaxation (8 atoms, 256 k-points, 5 steps): 37 s on 16 vCPUs (Intel Xeon).", "r²SCAN+rVV10 single point with band energies (8 atoms, 256 k-points, bands at 72 k-points): 9 s on 16 vCPUs (Intel Xeon).", "r²SCAN+rVV10 single point with density of states (8 atoms, 5×5×5 k-mesh, 10×10×10 k-mesh for the density of states): 21 s on 4 vCPUs (Intel Xeon).", "r²SCAN+rVV10+SOC single point with density of states (8 atoms, 5×5×5 k-mesh, 10×10×10 k-mesh for the density of states): 54 s on 16 vCPUs (Intel Xeon).", "Together these used 39 vCPU-minutes."]}}